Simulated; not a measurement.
{"formula": "La2Co7", "space_group": "P6_3/mmc", "property": "electric field gradients and quadrupole couplings", "method": {"name": "r²SCAN", "program": "dft", "known_error": "In our tests on 74 crystals, none a known magnet or with a U, 83 quadrupole couplings lay typically 10% from the measured ones, but small ones can be far off, and in four salts with nearly degenerate d orbitals Fe's Mössbauer splittings were mostly 1.6 to 3 times too large."}, "notes": ["The gradients are for atoms at rest. Vzz is the tensor's principal value of largest size. A coupling is the size of eQVzz/h, for the isotope's tabulated quadrupole moment Q (Stone, IAEA, INDC(NDS)-0833, 2021). A site's number counts its element's sites in the structure's order.", "The gradients are those of the magnetic state, whose order, uneven filling of the orbitals or slight distortion can give a site a gradient or an asymmetry that the structure's symmetry forbids. Where it makes a site's atoms differ, the largest is given. An NQR line leaves out the hyperfine field of that order, which would split it.", "The remaining notes are on the crystal's structure and ground state.", "r²SCAN puts the magnetic metals Cr, Fe and Co too low in energy beside many of their compounds, so one that has been made can seem unstable, most of all where that element is among its competing phases.", "r²SCAN can give a metal moments that are too large, or that the real one lacks, and can choose the wrong order."], "caution": "Some of these results are doubtful; see the notes after them.", "structure": {"cell": {"a": 5.166, "c": 23.999}, "sites": [["La", "4f", "1/3", "2/3", 0.0246], ["La", "4f", "1/3", "2/3", 0.172], ["Co", "2a", 0, 0, 0], ["Co", "4e", 0, 0, 0.1745], ["Co", "4f", "1/3", "2/3", 0.6647], ["Co", "6h", 0.8311, 0.6622, 0.25], ["Co", "12k", 0.1577, 0.3154, 0.5903]], "relaxed_in": "r²SCAN", "starting_structure": "a calculated one from the Open Quantum Materials Database"}, "values": {"sites": {"La1": {"Vzz_1e21_V_per_m2": -5.41, "asymmetry": 0.0, "isotope": "139La", "quadrupole_coupling_size_MHz": 26.9, "highest_NQR_line_MHz": 5.77}, "La2": {"Vzz_1e21_V_per_m2": 15.3, "asymmetry": 0.0, "isotope": "139La", "quadrupole_coupling_size_MHz": 76.3, "highest_NQR_line_MHz": 16.4}, "Co1": {"Vzz_1e21_V_per_m2": -4.5, "asymmetry": 0.0, "Vzz_axis": "along c", "isotope": "59Co", "quadrupole_coupling_size_MHz": 45.7, "highest_NQR_line_MHz": 9.8}, "Co2": {"Vzz_1e21_V_per_m2": -3.43, "asymmetry": 0.0, "Vzz_axis": "along c", "isotope": "59Co", "quadrupole_coupling_size_MHz": 34.9, "highest_NQR_line_MHz": 7.47}, "Co3": {"Vzz_1e21_V_per_m2": 0.27, "asymmetry": 0.0, "Vzz_axis": "along c", "isotope": "59Co", "quadrupole_coupling_size_MHz": 2.78, "highest_NQR_line_MHz": 0.596}, "Co4": {"Vzz_1e21_V_per_m2": -4.23, "asymmetry": 0.39, "Vzz_axis": "at right angles to c", "isotope": "59Co", "quadrupole_coupling_size_MHz": 43.0, "highest_NQR_line_MHz": 9.07}, "Co5": {"Vzz_1e21_V_per_m2": 3.4, "asymmetry": 0.75, "Vzz_axis": "at right angles to c", "isotope": "59Co", "quadrupole_coupling_size_MHz": 34.5, "highest_NQR_line_MHz": 6.95}}}, "ground_state": {"method": "r²SCAN", "program": "dft", "energy_above_hull_meV_per_atom": 97, "magnetic_order": "ferromagnetic"}, "notes_on_the_results": {"notes": ["By Löwdin's projections, Co1's d orbitals hold 7.81 electrons, and dxy + dx²−y² − (dxz + dyz)/2 − dz² is +0.12, with z along the axis of Vzz; Co2's d orbitals hold 7.75 electrons, and dxy + dx²−y² − (dxz + dyz)/2 − dz² is +0.11, with z along the axis of Vzz; Co4's d orbitals hold 7.75 electrons, and dxy + dx²−y² − (dxz + dyz)/2 − dz² is +0.06, with z along the axis of Vzz. These counts move charge from anions to cations, so they compare only between sites with like neighbours, and to about 0.03 electron. A positive imbalance makes Vzz more positive, but uneven p orbitals, which aren't counted, often outweigh it.", "At La1 and La2, a coarser mesh of k-points may change the gradient by up to a quarter, or by 0.04 × 10²¹ V/m² where it is small.", "The remaining notes are on the crystal's structure and ground state.", "Another structure of this formula, one from the Materials Project in space group R-3m, lies 7 meV per atom below the crystal."]}, "run_times": {"this_property": ["r²SCAN single point with electric field gradients, 2 runs (36 atoms, spin-polarised): 2.3 min (128 k-points) and 3.5 min (300 k-points) on 16 vCPUs (AMD EPYC).", "r²SCAN single point (36 atoms, 400 k-points, spin-polarised): 5.9 min on 16 vCPUs (AMD EPYC).", "Together these used 3.1 vCPU-hours."]}}